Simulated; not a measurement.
{"formula": "Fe2Pt3", "space_group": "Fdd2", "property": "magnetic moments under pressure", "method": {"name": "r²SCAN, from cells of slightly less and more volume with the shape and atoms relaxed, at 0 K", "program": "dft", "known_error": "In our tests of r²SCAN on three strongly magnetic metals, the net moment's fall with pressure was within 12% of the measured one in two of them, but three times too small in YFe₂, and in 29 crystals whose d ln m/d ln V was 1 or more, another meta-GGA found no magnetic order in half, and typically differed by a factor of two in the rest."}, "notes": ["The values leave out spin–orbit coupling.", "The remaining notes are on the crystal's structure and ground state.", "r²SCAN puts the magnetic metals Cr, Fe and Co too low in energy beside many of their compounds, so one that has been made can seem unstable, most of all where that element is among its competing phases.", "r²SCAN can give a metal moments that are too large, or that the real one lacks, and can choose the wrong order."], "caution": "Some of these results are doubtful; see the notes after them.", "values": {"log_moment_slope_with_log_volume": 0.39, "hydrostatic_bulk_modulus_GPa": 216}, "structure": {"cell": {"a": 9.347, "b": 13.047, "c": 4.744}, "sites": [["Fe", "16b", 0.0283, 0.2012, 0], ["Pt", "8a", 0, 0, 0.0366], ["Pt", "16b", 0.0456, 0.1046, 0.5271]], "relaxed_in": "r²SCAN", "starting_structure": "a calculated one from the Alexandria database"}, "ground_state": {"method": "r²SCAN", "program": "dft", "energy_above_hull_meV_per_atom": 86, "magnetic_order": "ferromagnetic"}, "notes_on_the_results": {"notes": ["With 2% less and more volume (steps of 0.02 in ln V), and the shape and atoms relaxed, in the same magnetic order, the pressure changes by +4.52 and −4.10 GPa, which is a bulk modulus of 216 GPa. Each 1% of volume changes a by 0.36%, b by 0.33% and c by 0.31%.", "The integral of the spin density's size, which is 1.68 μB per atom, changes by −0.81% when squeezed and by +0.75% when stretched, so d ln m/d ln V is 0.39. The net moment changes by −0.059 and +0.054 μB per formula unit.", "Its elastic constants didn't settle whether the structure is mechanically stable, and these results are for it with its symmetry kept."]}, "run_times": {"this_property": ["r²SCAN relaxation in a fixed cell, 6 runs (10 atoms, 648 k-points, spin-polarised): from 41 s (2 steps) to 86 s (3 steps) on 16 vCPUs, summing to 5.8 min."]}}